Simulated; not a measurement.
{"formula": "Y3GaS6", "space_group": "Cmc2_1", "property": "electronic permittivity and Born charges", "method": {"name": "HSE06 perturbation theory, with the ions held, on the structure from r²SCAN", "program": "dft", "known_error": "In our tests of HSE06 on 19 crystals without moments, the electronic permittivity was typically 2% from the measured one, and at worst 35% too low."}, "notes": ["Those differ slightly, which adds to the error of any difference between the runs, and can by itself fail a check.", "The indices and the reflectance, at normal incidence, hold well below the gap and above the vibrations, and the polarisability is by Clausius and Mossotti's relation. A single permittivity is a mean over directions, and the single index and the reflectance follow from the mean electronic permittivity. The principal indices are listed lowest first, and the birefringence is their spread.", "Tensors have x along a and y in the plane of a and b, and a Born tensor is that of the atom at its site's listed position, with a row for each direction of the field. An element's sites are numbered in the structure's order.", "The structure's stability wasn't tested in HSE06.", "The remaining notes are on the crystal's structure and ground state.", "The gap in r²SCAN is typically 20 to 30% too narrow, by our tests."], "caution": "Some of these results are doubtful; see the notes after them.", "structure": {"cell": {"a": 10.694, "b": 13.287, "c": 6.451}, "sites": [["Y", "4a", 0, 0.0984, 0], ["Y", "8b", 0.185, 0.4002, 0.0875], ["Ga", "4a", 0, 0.2996, 0.6251], ["S", "4a", 0, 0.2832, 0.2758], ["S", "4a", 0, 0.459, 0.7691], ["S", "8b", 0.1626, 0.03, 0.2928], ["S", "8b", 0.1647, 0.2331, 0.8025]], "relaxed_in": "r²SCAN", "starting_structure": "a calculated one from the Materials Project"}, "values": {"electronic_permittivity": 5.65, "refractive_index": 2.38, "principal_refractive_indices": [2.347, 2.38, 2.406], "birefringence": 0.059, "reflectance_below_the_gap": 0.166, "electronic_polarisability_Å3_per_formula_unit": 33.3, "electronic_permittivity_tensor": [[5.67, 0, 0], [0, 5.51, 0], [0, 0, 5.79]], "born_charges_e": [{"site": "Y1", "mean": 3.61, "tensor": [[3.66, 0, 0], [0, 3.59, -0.29], [0, -0.11, 3.57]]}, {"site": "Y2", "mean": 3.79, "tensor": [[4.06, 0.31, 0.24], [0.09, 3.64, -0.02], [0.02, -0.07, 3.68]]}, {"site": "Ga", "mean": 2.61, "tensor": [[2.29, 0, 0], [0, 2.38, -0.18], [0, 0.02, 3.17]]}, {"site": "S1", "mean": -2.28, "tensor": [[-1.95, 0, 0], [0, -2.04, 0.02], [0, 0.16, -2.85]]}, {"site": "S2", "mean": -2.31, "tensor": [[-2.32, 0, 0], [0, -2.48, 0.29], [0, 0.33, -2.13]]}, {"site": "S3", "mean": -2.42, "tensor": [[-2.69, -0.08, -0.44], [0.01, -1.98, -0.11], [-0.21, -0.1, -2.59]]}, {"site": "S4", "mean": -2.19, "tensor": [[-2.21, 0.36, 0.07], [0.46, -2.39, -0.23], [0.25, -0.2, -1.96]]}]}, "ground_state": {"method": "r²SCAN", "program": "dft", "energy_above_hull_meV_per_atom": 0, "magnetic_order": "none"}, "notes_on_the_results": {"notes": ["The field's k-mesh was a little too coarse. So HSE06's response is corrected by two thirds of the change that r²SCAN shows from that mesh to a converged one, since HSE06's electronic permittivity changed by about that share in our tests. Uncorrected, the mean electronic permittivity is 5.57."]}, "run_times": {"this_property": ["HSE06 single point (20 atoms, 12 k-points): 24 s on 16 vCPUs (AMD EPYC).", "HSE06 DFPT permittivity and Born charges with their ground state (20 atoms, 12 k-points): 10 min on 32 vCPUs (AMD EPYC).", "r²SCAN DFPT permittivity and Born charges with their ground state (20 atoms, 12 k-points): 45 s on 16 vCPUs (AMD EPYC).", "r²SCAN DFPT permittivity and Born charges with their ground state (20 atoms, 48 k-points, further k-points of its own for the field's response): 32 s on 16 vCPUs (AMD EPYC).", "Together these used 5.8 vCPU-hours."]}}